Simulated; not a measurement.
{"formula": "Rb2KSbSe4", "space_group": "I-42m", "property": "refractive index and optical absorption", "method": {"name": "r²SCAN+rVV10 by independent particles, moved to HSE06's gap, without excitons, local fields, phonons or spin–orbit coupling", "program": "dft", "known_error": "In our tests on 54 crystals with direct gaps over 1.2 eV, it missed the refractive index measured below the gap by 3% on average, while Abbe numbers were about a quarter too high, and absorption near the edge was often only half the measured."}, "notes": ["If p, d or f levels of Sb form a band edge, spin–orbit coupling mixes them, which can brighten a weak or forbidden transition, though not one that parity forbids.", "The onsets share the error of HSE06's gap. In our tests on 150 semiconductors to which it gave 1 to 4 eV, HSE06 missed the measured gap by 0.3 eV on average, and was up to about 1 eV too narrow in ionic ones.", "Coordinates of k are in the reciprocal axes of the conventional cell.", "The remaining notes are on the crystal's structure and ground state.", "The gap in r²SCAN+rVV10 is typically 20 to 30% too narrow, by our tests."], "caution": "Some of these results are doubtful; see the notes after them.", "values": {"refractive_index_at_long_wavelengths": 2.16, "electronic_permittivity": 4.64, "refractive_index_at_589_nm": 2.32, "refractive_index_at_589_nm_by_polarisation": {"across c": 2.32, "along c": 2.33}, "birefringence_at_long_wavelengths": 0.011, "birefringence_at_589_nm": 0.014, "abbe_number": null, "onset_of_direct_absorption_at_1_per_μm_eV": 2.85, "onset_above_band_gap_eV": 0.35, "onset_of_direct_absorption_at_10_per_μm_eV": 3.07, "direct_absorption_at_589_nm_per_μm": 0, "efficiency_of_an_ideal_solar_cell_0.5_μm_thick_by_direct_absorption_percent": 6.0}, "structure": {"cell": {"a": 8.217, "c": 7.946}, "sites": [["Rb", "4c", 0, 0.5, 0], ["K", "2a", 0, 0, 0], ["Sb", "2b", 0, 0, 0.5], ["Se", "8i", 0.175, 0.175, 0.3157]], "relaxed_in": "r²SCAN+rVV10", "starting_structure": "a calculated one from the Alexandria database"}, "ground_state": {"method": "r²SCAN+rVV10", "program": "dft", "energy_above_hull_meV_per_atom": 8, "magnetic_order": "none"}, "notes_on_the_results": {"notes": ["Every transition is moved up by 0.65 eV, which makes the least direct gap 2.51 eV, as in HSE06. That is also its band gap.", "The transition across r²SCAN+rVV10's least direct gap, at the zone-boundary point k = (1, 0, 0), is forbidden or nearly so: its Kane energy 2|p|²/m is under 0.01 eV. The first transition at that point whose mean Kane energy is 1 eV or more lies 2.08 eV higher.", "Direct absorption that is under 1 per μm, but can still matter in a thick piece, begins at the least direct gap of 2.51 eV.", "The polarisations' onsets lie close together: their spread, from where one reaches 1 per μm to where all do, is 0.05 eV.", "Up to 10 eV, the mean ε₂, smoothed by 0.1 eV, has peaks of 6.3 at 3.3 eV, 12 at 5.7 eV and 7.8 at 7.7 eV.", "The mean index rises by 0.1926 from 656 to 486 nm, for an Abbe number of 6.9, which doesn't count, since the crystal absorbs at or near those wavelengths.", "Sunlight (AM1.5G) offers 6.1 mA/cm² above the band gap of 2.51 eV, of which a film 500 nm thick on a mirror, with no reflection at its front, absorbs 3.0. With only the radiative loss of a perfect absorber with that gap, a film's efficiency would be 6.0%.", "Spin–orbit coupling, which is left out, narrows the least direct gap by 0.06 eV, and may move the onsets by as much."]}, "run_times": {"this_property": ["HSE06 single point (8 atoms, 32 k-points): 17 s on 16 vCPUs (Intel Xeon).", "r²SCAN+rVV10 single point with independent-particle optics (8 atoms, 4×4×4 k-mesh, 100 bands, k·p interpolation between the k-points): 49 s on 4 vCPUs (Intel Xeon).", "r²SCAN+rVV10 single point with independent-particle optics (8 atoms, 4×4×4 k-mesh, 1 k-point for the optics, 17 empty bands): 25 s on 4 vCPUs (Intel Xeon).", "Together these used 9.5 vCPU-minutes."]}}